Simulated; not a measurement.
{"formula": "Ga3AlAs4", "space_group": "P-43m", "property": "phonon spectrum", "method": {"name": "harmonic phonons by finite displacements in r²SCAN", "program": "The DFT code for the forces and phonopy 4.13 for the interpolation, with our own scripts for the force constants and sums", "known_error": "In our tests of r²SCAN on insulators without moments, the highest optical frequency at Γ, without any longitudinal shift, was typically 1.3% from the measured one (91 crystals) and the entropy at 298 K 1.2% (62), with nine in ten within about 6 and 4%, but one soft polar mode was 30% too low."}, "notes": ["The force constants are from frozen waves at 5 distinct wavevectors, on a superlattice that is at least 16 Å across.", "The LO–TO splitting is from Born charges and ε∞ found by perturbation theory with r²SCAN.", "The optical frequencies at Γ are without the shift of the longitudinal modes.", "The sums over the modes are given whether or not the crystal survives to each temperature, and leave out anharmonicity and thermal expansion.", "An instability between the calculated wavevectors could be missed, as could a weak one to a uniform strain.", "The Debye temperature is that of a Debye spectrum with the same mean frequency, and can lie far from the usual one, which rests on the sound waves.", "The dispersion's lines are in the reciprocal axes of the conventional cell, and run from Γ up to the wave that doubles the primitive cell. A point with * is interpolated, which is least sure for the lowest branches, and can make a real mode imaginary. At ζ = 0 the longitudinal modes have their shift for that direction.", "The remaining notes are on the crystal's structure and ground state.", "The gap in r²SCAN is typically 20 to 30% too narrow, by our tests."], "structure": {"cell": {"a": 5.671}, "sites": [["Ga", "3c", 0, 0.5, 0.5], ["Al", "1a", 0, 0, 0], ["As", "4e", 0.2498, 0.2498, 0.2498]], "relaxed_in": "r²SCAN", "starting_structure": "an ordered model of a disordered alloy, made by putting other elements into a structure from the Materials Project or the Crystallography Open Database and relaxing it with the learned potential PET-OMat"}, "values": {"has_imaginary_modes": false, "highest_frequency_cm-1": 373, "optical_frequencies_at_gamma_cm-1": [81, 81, 81, 95, 95, 95, 218, 218, 225, 241, 241, 241, 246, 246, 246, 257, 257, 257, 360, 360, 360], "highest_longitudinal_frequency_at_gamma_cm-1": 370, "frequencies_at_zone_boundary_cm-1": {"R": [63, 63, 63, 65, 65, 73, 73, 73, 210, 213, 213, 213, 236, 241, 241, 241, 253, 253, 254, 254, 254, 361, 361, 361], "X": [72, 72, 78, 78, 101, 113, 122, 122, 131, 149, 195, 200, 216, 216, 247, 247, 249, 249, 260, 263, 277, 345, 345, 373], "M": [74, 77, 82, 82, 106, 108, 108, 125, 162, 169, 169, 169, 234, 236, 240, 240, 248, 249, 263, 265, 265, 347, 347, 366]}, "dispersion_cm-1": {"(ζ, 0, 0)": {"ζ = 0": [0, 0, 0, 81, 81, 81, 95, 95, 95, 218, 218, 225, 241, 241, 241, 246, 246, 246, 257, 257, 271, 360, 360, 370], "ζ = 1/8*": [23, 23, 37, 83, 83, 84, 97, 97, 98, 209, 214, 221, 237, 237, 246, 246, 247, 249, 256, 256, 273, 358, 358, 371], "ζ = 1/4*": [44, 44, 72, 85, 85, 91, 106, 106, 106, 190, 206, 212, 230, 230, 246, 246, 254, 254, 254, 255, 275, 353, 353, 372], "ζ = 3/8*": [61, 61, 83, 83, 98, 102, 117, 117, 117, 167, 198, 204, 221, 221, 246, 246, 251, 251, 258, 261, 276, 348, 348, 373], "ζ = 1/2": [72, 72, 78, 78, 101, 113, 122, 122, 131, 149, 195, 200, 216, 216, 247, 247, 249, 249, 260, 263, 277, 345, 345, 373]}, "(ζ, ζ, 0)": {"ζ = 0": [0, 0, 0, 81, 81, 81, 95, 95, 95, 218, 218, 225, 241, 241, 241, 246, 246, 246, 257, 257, 271, 360, 360, 370], "ζ = 1/8*": [24, 34, 55, 83, 86, 87, 96, 99, 104, 204, 207, 216, 235, 240, 242, 246, 250, 251, 256, 256, 272, 357, 358, 369], "ζ = 1/4*": [46, 67, 86, 93, 95, 98, 101, 109, 122, 182, 185, 203, 224, 237, 241, 247, 253, 253, 257, 260, 270, 353, 353, 365], "ζ = 3/8*": [64, 84, 90, 91, 94, 104, 111, 123, 142, 169, 171, 188, 224, 235, 241, 248, 251, 251, 262, 263, 265, 348, 350, 363], "ζ = 1/2": [74, 77, 82, 82, 106, 108, 108, 125, 162, 169, 169, 169, 234, 236, 240, 240, 248, 249, 263, 265, 265, 347, 347, 366]}, "(ζ, ζ, ζ)": {"ζ = 0": [0, 0, 0, 81, 81, 81, 95, 95, 95, 218, 218, 225, 241, 241, 241, 246, 246, 246, 257, 257, 271, 360, 360, 370], "ζ = 1/8*": [32, 32, 71, 82, 88, 88, 100, 100, 109, 202, 202, 210, 238, 240, 240, 246, 252, 252, 256, 256, 272, 356, 356, 368], "ζ = 1/4": [55, 55, 79, 87, 87, 108, 108, 118, 140, 184, 184, 188, 234, 238, 238, 247, 251, 251, 260, 260, 268, 353, 353, 364], "ζ = 3/8*": [64, 64, 69, 76, 76, 85, 85, 96, 184, 199, 199, 201, 235, 240, 240, 252, 252, 252, 255, 258, 258, 357, 357, 361], "ζ = 1/2": [63, 63, 63, 65, 65, 73, 73, 73, 210, 213, 213, 213, 236, 241, 241, 241, 253, 253, 254, 254, 254, 361, 361, 361]}}, "density_of_states": {"bin_width_cm-1": 20, "percent_of_modes": [0, 1, 2, 8, 14, 9, 2, 2, 3, 7, 2, 8, 21, 8, 0, 0, 0, 8, 4]}, "mean_frequency_cm-1": 196, "mean_frequency_by_element_cm-1": {"Ga": 175, "Al": 307, "As": 184}, "debye_temperature_of_the_mean_frequency_K": 377, "widest_gap_cm-1": 68, "branch_groups": [{"branches": 21, "range_cm-1": [0, 277], "kinetic_energy_percent": {"As": 54, "Ga": 43}}, {"branches": 3, "range_cm-1": [345, 373], "kinetic_energy_percent": {"Al": 79, "As": 20}}], "zero_point_energy_meV_per_atom": 36.5, "vibrational_free_energy_meV_per_atom": {"50 K": 36, "100 K": 33, "200 K": 16, "298 K": -11, "600 K": -136, "1000 K": -361}, "vibrational_entropy_J_per_K_mol_atoms": {"50 K": 3.1, "100 K": 9.9, "200 K": 22.1, "298 K": 30.8, "600 K": 47.4, "1000 K": 60.0}, "isochoric_heat_capacity_J_per_K_mol_atoms": {"50 K": 6.2, "100 K": 13.8, "200 K": 20.7, "298 K": 22.9, "600 K": 24.4, "1000 K": 24.7}, "isochoric_specific_heat_at_298_K_J_per_g_K": 0.341, "mean_on_site_force_constant_N_per_m": {"Ga": 151, "Al": 165, "As": 180}, "rms_displacement_along_one_axis_at_298_K_Å": {"Ga": 0.092, "Al": 0.09, "As": 0.084}, "rms_displacement_along_one_axis_at_0_K_Å": {"Ga": 0.043, "Al": 0.051, "As": 0.04}}, "ground_state": {"method": "r²SCAN", "program": "dft", "energy_above_hull_meV_per_atom": 3, "magnetic_order": "none"}, "notes_on_the_results": {"notes": ["The zone's boundary is listed only where a wave doubles the cell. The softest mode there has 51% of its kinetic energy on Ga and 49% on As. Ga moves furthest."]}, "run_times": {"this_property": ["r²SCAN single point, 5 runs (8 atoms, 128 k-points): 6 to 23 s each on 4 vCPUs (AMD EPYC), summing to 78 s.", "r²SCAN single point, 16 runs: from 12 s (16 atoms, 64 k-points) to 38 s (32 atoms, 32 k-points) on 16 vCPUs (AMD EPYC), summing to 5.6 min.", "r²SCAN DFPT permittivity and Born charges with their ground state (8 atoms, 128 k-points, 432-point k-mesh for the density and further k-points of its own for the field's response): 56 s on 4 vCPUs (AMD EPYC).", "phonopy, phonon spectrum and thermal properties from given force constants (8 atoms): 1 s on 4 vCPUs (Intel Xeon).", "phonopy, phonon density of states from given force constants (8 atoms): 1 s on 4 vCPUs (Intel Xeon).", "phonopy, phonon dispersion from given force constants (8 atoms): 1 s on 4 vCPUs (Intel Xeon).", "Together these used 99 vCPU-minutes."]}}